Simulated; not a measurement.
{"formula": "ZrNb2Sb", "space_group": "Cmcm", "property": "electric field gradients and quadrupole couplings", "method": {"name": "r²SCAN", "program": "dft", "known_error": "In our tests on 74 crystals, 83 quadrupole couplings of various elements lay typically 10% from the measured ones, and within 25% four times in five, though small ones can be far off."}, "notes": ["The gradients are for atoms at rest. Vzz is the tensor's principal value of largest size. A coupling is the size of eQVzz/h, for the isotope's tabulated quadrupole moment Q (Stone, IAEA, INDC(NDS)-0833, 2021). A site's number counts its element's sites in the structure's order.", "Spin–orbit coupling is left out, which can move the gradients at and beside Sb. In our tests it moved some heavy elements' by next to nothing, and Bi's in Bi₂Se₃ by over half."], "caution": "Some of these results are doubtful; see the notes after them.", "structure": {"cell": {"a": 3.623, "b": 20.237, "c": 4.434}, "sites": [["Zr", "4c", 0, 0.1927, 0.25], ["Nb", "4c", 0, 0.5617, 0.25], ["Nb", "4c", 0, 0.9472, 0.25], ["Sb", "4c", 0, 0.3383, 0.25]], "relaxed_in": "r²SCAN", "starting_structure": "a guess, made by putting other elements into another crystal's structure, and relaxing or resizing it with learned potentials"}, "values": {"sites": {"Zr": {"Vzz_1e21_V_per_m2": -5.57, "asymmetry": 0.55, "isotope": "91Zr", "quadrupole_coupling_size_MHz": 23.7, "highest_NQR_line_MHz": 6.76}, "Nb1": {"Vzz_1e21_V_per_m2": -4.94, "asymmetry": 0.4, "isotope": "93Nb", "quadrupole_coupling_size_MHz": 38.2, "highest_NQR_line_MHz": 6.29}, "Nb2": {"Vzz_1e21_V_per_m2": -5.39, "asymmetry": 0.2, "isotope": "93Nb", "quadrupole_coupling_size_MHz": 41.7, "highest_NQR_line_MHz": 6.93}, "Sb": {"Vzz_1e21_V_per_m2": 1.67, "asymmetry": 0.4, "Vzz_axis": "along a", "isotope": "121Sb", "quadrupole_coupling_size_MHz": 21.9, "highest_NQR_line_MHz": 6.39}}}, "ground_state": {"method": "r²SCAN", "program": "dft", "energy_above_hull_meV_per_atom": 4, "magnetic_order": "none"}, "notes_on_the_results": {"notes": ["By Löwdin's projections, Sb's p orbital along the axis of Vzz holds 1.19 electrons, and the two across it 1.24 each on average. These counts move charge from anions to cations, so they compare only between sites with like neighbours, and to about 0.03 electron. In our tests an imbalance of under 0.2 electron followed the gradient poorly.", "At Zr, Nb1 and Nb2, a coarser mesh of k-points may change the gradient by up to a quarter, or by 0.04 × 10²¹ V/m² where it is small.", "The remaining notes are on the crystal's structure and ground state.", "Learned potentials relaxed some other structures of this formula and put them higher, and DFT didn't calculate them, so one may still be lower."]}, "run_times": {"this_property": ["r²SCAN single point with electric field gradients, 2 runs (8 atoms): 12 s (1,120 k-points) and 19 s (2,520 k-points) on 16 vCPUs (AMD EPYC).", "r²SCAN single point (8 atoms, 540 k-points): 28 s on 4 vCPUs (AMD EPYC).", "Together these used 10 vCPU-minutes."]}}